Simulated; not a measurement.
{"series": "Pairs of a vacancy of Cd with a defect on a site of Te in zinc-blende CdTe, at the charge +1", "what_changes": "the partner", "about": "These values are gathered from the members' own records, and the series may have further members that aren't given here. A pair of members is compared in the methods that have both. The methods disagree on it if two put it in opposite orders, each by more than any stated margin, and it's otherwise too close to tell if one is within that margin. Signs are counted likewise. A percentage is null where the mean size is within the margin. Agreement between methods doesn't show that they're right.", "quantities": [{"quantity": "the relaxation volume with the Fermi level tied to the conduction band's edge, in Å³", "methods_and_checks": ["Plane-wave PAW DFT, from supercells' stresses, with each method on its own lattice. Against measurements, and as a share of their mean size, HSE06 missed the volumes of 12 dopants in Si, Ge, GaAs and diamond by 20% on average, the pressure shifts of 16 levels in Si, Ge, GaAs and InP by 19%, and the traceless dipoles of 6 defects in Si and diamond by 26%, with every clear sign right. Most of those levels' shifts are largely the band's own. No other host was checked, and so no oxide or nitride."], "members": [{"member": "Br on a site of Te", "HSE06": 15.5, "DD-r²SCAN": 11.3, "r²SCAN": 9.4}, {"member": "Cl on a site of Te", "HSE06": 10.9, "DD-r²SCAN": 6.6, "r²SCAN": 4.6}, {"member": "F on a site of Te", "HSE06": 12.2, "DD-r²SCAN": 7.8, "r²SCAN": 5.6}, {"member": "I on a site of Te", "HSE06": 22.1, "DD-r²SCAN": 18.8, "r²SCAN": 17.0}], "agreement": {"margin": 0.7, "all methods": {"on_each_member's_sign": {"agree": 4, "disagree": 0}, "on_each_pair's_order": {"agree": 6, "disagree": 0}}, "DD-r²SCAN against HSE06": {"on_each_member's_sign": {"agree": 4, "disagree": 0}, "on_each_pair's_order": {"agree": 6, "disagree": 0}, "mean_difference": -4.05, "mean_absolute_difference_as_percent_of_the_mean_size": 26.7, "mean_absolute_difference_in_changes_between_members_as_percent_of_their_mean_size": 9.2}, "r²SCAN against HSE06": {"on_each_member's_sign": {"agree": 4, "disagree": 0}, "on_each_pair's_order": {"agree": 6, "disagree": 0}, "mean_difference": -6.03, "mean_absolute_difference_as_percent_of_the_mean_size": 39.7, "mean_absolute_difference_in_changes_between_members_as_percent_of_their_mean_size": 12.7}}}]}